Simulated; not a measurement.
{"formula": "LiMoSiO4", "space_group": "Cmcm", "property": "magnetic ground state among collinear orders", "method": {"name": "r²SCAN+U (U = 2.7 eV on Mo)", "program": "dft", "known_error": "On oxides and halides with a U in our tests, it told rightly whether a magnet has a net moment or is an antiferromagnet in 158 of 184, missed measured ordered moments by 0.3 μB on average, and gave an order to 10 of 11 that really have none. Its competing phases and elements may have used any of our builds. Put on one zero, their energies agreed within 0.13 meV per atom in nine of ten, but about one magnetic run in fifty ended in another state."}, "notes": ["The moments are spins alone, and a site's is that within a sphere whose radius is about 0.4 of its atom's shortest bond. That holds only a third to three quarters of a 4d or 5d ion's spin.", "The gap in r²SCAN+U may be too narrow, but a U on Mo or W can also open a gap in a crystal that is really a metal."], "caution": "Some of these results are doubtful; see the notes after them.", "values": {"magnetic_order": "antiferromagnetic", "kind_of_order_is_decided_in_this_method": true, "net_moment_μB_per_formula_unit": 0.0, "site_moments_μB": {"Mo": [1.74, -1.74]}, "list_of_orders": [{"order": "the ground state's order (spins opposed in all of the Mo–Mo pairs at 3.17 Å and half at 5.04 Å)", "energy_meV_per_magnetic_atom": -87}, {"order": "spins opposed in all of the Mo–Mo pairs at 3.17 Å and none at 5.04 Å", "energy_meV_per_magnetic_atom": -86}, {"order": "spins opposed in all of the Mo–Mo pairs at 3.17 Å and all at 5.04 Å", "energy_meV_per_magnetic_atom": -85}, {"order": "spins opposed in half of the Mo–Mo pairs at 3.17 Å and half at 5.04 Å", "energy_meV_per_magnetic_atom": -46}, {"order": "parallel spins", "energy_meV_per_magnetic_atom": 0}]}, "structure": {"cell": {"a": 5.612, "b": 8.491, "c": 6.161}, "sites": [["Li", "4c", 0, 0.3372, 0.25], ["Mo", "4a", 0, 0, 0], ["Si", "4c", 0, 0.6502, 0.25], ["O", "8f", 0, 0.2464, 0.5326], ["O", "8g", 0.2309, 0.5258, 0.25]], "relaxed_in": "r²SCAN+U (U = 2.7 eV on Mo)", "starting_structure": "a calculated one from the Alexandria database"}, "ground_state": {"method": "r²SCAN+U", "program": "dft", "energy_above_hull_meV_per_atom": 0}, "notes_on_the_results": {"notes": ["By their coarse meshes of k-points, the list's energies can be several meV off.", "Spins are opposed in all of the Mo–Mo pairs at 3.08 Å. The spins form alternating (112) layers, 2.6 Å apart.", "This is the lowest state found from ten collinear starts. The list's distances and energies, per Mo, are from rougher runs with fewer k-points, on the structure relaxed from parallel spins. With the two compared states relaxed and with the full k-points, this state lies 117 meV per Mo below parallel spins. The list leaves out further states, from −45 up.", "A U works against bonds between atoms of Mo or W, and favours moments in their place. In our tests the U stretched the Mo–Mo pairs of four halides 0.6 to 0.7 Å beyond their measured lengths, which r²SCAN alone missed by 0.2 to 0.3. It stretched two other crystals' by 0.2, and left several as they were. In this crystal, atoms of Mo or W have moments, and their polyhedra share edges or faces. Not all such neighbours really bond. But if these do, their moments, their couplings and the gap may be false, and a form with shorter bonds may be more stable. An oxide may also seem much more stable than it is: of 36 with such moments, the U lowered the energy above the hull in 28, and by over 100 meV per atom in 11."]}}